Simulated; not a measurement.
{"material": "amorphous Zn₆₁In₃₂Al₇ oxide", "family": "amorphous oxide semiconductors", "design": {"base": "Zn", "second": "Al", "second_percent": 7, "third": "In", "third_percent": 32, "fourth": null, "fourth_percent": 0}, "nominal_atomic_percent": {"Al": 3.19, "In": 14.58, "O": 54.44, "Zn": 27.79}, "method": "One cell of this glass, which learned potentials quenched from the melt and DFT then relaxed. One cell's values scatter about the glass's. Springs kept the hot anions from pairing. So fast a quench leaves more disorder than a real glass has, and the composition may really crystallise or unmix. VASP then calculated the cells in r²SCAN+rVV10 at one k-point, without spin. A cell counts as relaxed if no force is over 0.15 eV/Å. A learned potential proposes how the ions follow a strain or a field, and directions in which it slides are pinned. That can leave one cell's modulus a fifth too high. The moduli are Voigt's averages, an upper bound. Neighbours are counted within 1.32 times the cation's usual distance to its three nearest anions, and their means are over the cations. The mean bond length averages each kind of bond's median. The formation energy is from the elements' crystals and molecules, whose runs had their own cutoff and k-meshes, with no correction. The electrons' responses are plain r²SCAN's. ε∞ is from our DFT code, by perturbation theory on a 3×3×3 mesh, with the cells as VASP had relaxed them. The ions' part of κ is VASP's, with Born charges from a finite field at one k-point. The spectrum is VASP's, of independent electrons on a 3×3×3 mesh, with the empty bands raised by HSE06's shift. Tauc's line is fitted where α is 30,000 to 200,000 per cm, and no gap is given where it ends well below the cells' lowest transitions. The index is at 633 nm, from our DFT code's ε∞, with that spectrum's dispersion.", "check_against_measurements": {"summary": "Against measurements on dense films and bulk glasses of oxides and oxynitrides, this method's mean error, and its root-mean-square error in a change, were: density 1% low and 5% (45 cases); Young's modulus 18% low and 21% (29 cases); index 1% high and 3% (34 cases); dielectric constant κ 3% low and 37% (76 cases); Tauc gap 13% low and 23% (31 cases, and 1 with no value). Over amorphous materials of all sorts, they were 1% high and 2% for 50 bond lengths, and 1% high and 13% for 53 coordination numbers. No formation energy or thermal conductivity was compared. Those cases had ε∞ from VASP's finite field at one k-point, so the index and κ with our DFT code's ε∞ haven't been compared with measurements.", "properties": {"density": {"bar": "met", "least_change_taken_as_resolved": "12%"}, "Young's modulus": {"bar": "missed, with an error in a change of 21% (23% among films), against a bar of 11% and 64% for predicting no change", "least_change_taken_as_resolved": "26%"}, "refractive index": {"bar": "missed, with an error in a change of 4.1% among films, against a bar of 3.5% and 19% for predicting no change", "least_change_taken_as_resolved": "7%"}, "dielectric constant κ": {"bar": "missed, with an error in a change of 37% (45% among films), against a bar of 15% and 90% for predicting no change", "least_change_taken_as_resolved": "57%"}, "mean bond length": {"bar": "missed, with an error in a change of 2.7% among films, against a bar of 2% and 22% for predicting no change", "least_change_taken_as_resolved": "4%"}, "mean coordination number": {"bar": "missed, with an error in a change of 13% (15% among films), against a bar of 10% and 69% for predicting no change", "least_change_taken_as_resolved": "17%"}}}, "atoms_in_the_cell": {"Al": 3, "In": 15, "O": 55, "Zn": 28}, "density_g_per_cm3": 5.937, "youngs_modulus_gpa": 93.783, "mean_coordination": 4.565, "mean_bond_length_angstrom": 2.034, "formation_energy_ev_per_atom": -1.737, "static_dielectric_constant": 13.813, "refractive_index": 2.161, "bulk_modulus_gpa": 109.715, "shear_modulus_gpa": 34.541, "electronic_dielectric_constant": 4.342, "hse06_gap_between_levels_at_gamma_ev": 2.179, "failures": [], "structure_from_the_learned_potential": {"cubic_cell_side_angstrom": 10.817, "positions_angstrom": {"Al": [[4.861, 5.827, 5.221], [0.607, 2.816, 7.747], [6.697, 10.478, 3.847]], "In": [[8.911, 8.27, 10.768], [7.35, 0.237, 7.127], [0.114, 10.344, 7.279], [4.844, 6.082, 8.215], [1.927, 1.767, 4.551], [3.679, 7.054, 0.281], [7.629, 5.21, 5.553], [9.467, 1.398, 2.573], [1.18, 10.307, 1.506], [1.883, 1.722, 10.097], [9.906, 3.238, 0.06], [10.432, 6.626, 5.635], [4.133, 1.392, 1.82], [9.085, 2.418, 5.55], [9.077, 8.945, 3.236]], "O": [[7.271, 3.307, 6.379], [10.714, 2.351, 4.198], [1.184, 5.8, 4.587], [2.584, 0.521, 2.899], [2.063, 8.691, 3.04], [5.254, 2.805, 2.938], [8.612, 4.15, 9.502], [7.946, 10.655, 2.609], [3.933, 6.074, 3.746], [0.712, 6.024, 7.502], [5.862, 4.518, 9.228], [9.341, 5.322, 4.27], [9.976, 3.496, 7.099], [3.306, 5.453, 9.641], [2.153, 6.048, 1.453], [9.828, 8.968, 8.613], [10.55, 4.43, 1.708], [0.224, 1.555, 0.813], [4.599, 7.848, 9.287], [0.775, 1.178, 8.357], [2.011, 8.081, 10.338], [7.346, 9.731, 10.614], [1.832, 3.224, 6.543], [10.611, 10.526, 3.11], [2.197, 3.505, 3.352], [1.686, 8.911, 7.682], [10.568, 6.357, 10.014], [6.526, 0.661, 5.282], [2.603, 10.753, 0.026], [3.664, 2.399, 8.764], [6.334, 5.705, 4.086], [3.876, 1.539, 5.453], [8.364, 7.42, 1.975], [3.12, 2.952, 0.631], [4.234, 10.375, 8.175], [8.071, 2.58, 3.717], [5.394, 0.718, 0.3], [4.179, 9.044, 5.428], [0.779, 3.547, 9.424], [7.256, 5.038, 1.439], [3.505, 6.292, 6.522], [7.146, 8.85, 4.364], [8.249, 2.213, 0.931], [10.225, 8.552, 5.017], [10.534, 8.753, 1.131], [5.246, 7.811, 1.395], [5.225, 10.464, 2.855], [6.877, 1.408, 8.773], [8.819, 6.281, 6.927], [6.917, 9.088, 7.479], [9.27, 0.534, 6.478], [4.663, 4.075, 5.6], [6.016, 6.504, 6.499], [1.573, 10.802, 5.724], [7.588, 7.147, 9.592]], "Zn": [[6.238, 8.754, 9.32], [3.667, 9.623, 3.593], [0.589, 7.761, 8.815], [2.27, 6.797, 3.305], [6.429, 6.699, 2.45], [7.353, 0.889, 10.717], [5.884, 9.654, 1.17], [9.75, 5.165, 8.283], [3.747, 2.868, 6.894], [4.91, 0.965, 9.243], [7.24, 3.301, 8.34], [0.714, 7.142, 0.769], [1.425, 5.402, 9.366], [4.223, 3.761, 10.044], [8.393, 7.879, 7.855], [3.6, 10.743, 6.423], [7.031, 3.301, 2.251], [1.809, 4.114, 1.54], [7.308, 5.386, 10.374], [2.936, 8.107, 6.564], [3.99, 4.156, 3.516], [0.944, 9.574, 4.4], [8.993, 5.563, 2.311], [6.035, 8.402, 5.843], [5.737, 2.427, 4.954], [2.005, 5.101, 6.229], [2.979, 9.441, 9.304], [0.24, 4.229, 3.738]]}}, "structure_relaxed_by_dft": {"cubic_cell_side_angstrom": 10.808, "positions_angstrom": {"Al": [[4.857, 5.818, 5.229], [0.598, 2.808, 7.731], [6.693, 10.466, 3.831]], "In": [[8.899, 8.261, 10.747], [7.342, 0.237, 7.119], [0.113, 10.322, 7.274], [4.847, 6.084, 8.22], [1.93, 1.768, 4.554], [3.667, 7.057, 0.287], [7.623, 5.19, 5.55], [9.467, 1.404, 2.566], [1.185, 10.282, 1.502], [1.881, 1.719, 10.083], [9.898, 3.248, 0.054], [10.419, 6.629, 5.63], [4.124, 1.377, 1.816], [9.07, 2.408, 5.539], [9.078, 8.942, 3.225]], "O": [[7.26, 3.29, 6.376], [10.711, 2.338, 4.197], [1.182, 5.8, 4.597], [2.574, 0.516, 2.9], [2.049, 8.68, 3.022], [5.247, 2.798, 2.922], [8.609, 4.144, 9.483], [7.943, 10.656, 2.598], [3.933, 6.072, 3.752], [0.713, 6.036, 7.503], [5.853, 4.51, 9.229], [9.334, 5.329, 4.263], [9.975, 3.511, 7.065], [3.306, 5.452, 9.642], [2.156, 6.031, 1.455], [9.817, 8.959, 8.615], [10.538, 4.427, 1.707], [0.225, 1.552, 0.796], [4.582, 7.847, 9.289], [0.755, 1.173, 8.357], [1.999, 8.091, 10.358], [7.343, 9.724, 10.602], [1.833, 3.206, 6.533], [10.601, 10.517, 3.107], [2.196, 3.5, 3.355], [1.69, 8.91, 7.691], [10.553, 6.348, 10.027], [6.549, 0.662, 5.263], [2.617, 10.748, 0.033], [3.651, 2.394, 8.759], [6.331, 5.697, 4.088], [3.885, 1.534, 5.442], [8.351, 7.42, 1.965], [3.113, 2.941, 0.632], [4.263, 10.356, 8.158], [8.073, 2.6, 3.705], [5.398, 0.729, 0.302], [4.163, 9.02, 5.419], [0.77, 3.544, 9.405], [7.24, 5.04, 1.433], [3.508, 6.276, 6.531], [7.142, 8.833, 4.339], [8.251, 2.219, 0.924], [10.214, 8.559, 5.03], [10.515, 8.752, 1.132], [5.227, 7.813, 1.405], [5.219, 10.454, 2.849], [6.875, 1.405, 8.766], [8.809, 6.274, 6.915], [6.911, 9.081, 7.46], [9.268, 0.538, 6.489], [4.663, 4.067, 5.6], [6.018, 6.496, 6.501], [1.581, 10.798, 5.734], [7.569, 7.146, 9.572]], "Zn": [[6.216, 8.772, 9.295], [3.661, 9.609, 3.588], [0.596, 7.755, 8.831], [2.264, 6.789, 3.308], [6.422, 6.712, 2.462], [7.356, 0.89, 10.707], [5.895, 9.648, 1.169], [9.749, 5.168, 8.272], [3.757, 2.86, 6.893], [4.913, 0.968, 9.235], [7.221, 3.299, 8.336], [0.707, 7.131, 0.794], [1.427, 5.392, 9.364], [4.224, 3.753, 10.051], [8.38, 7.871, 7.84], [3.6, 10.727, 6.412], [7.016, 3.297, 2.228], [1.8, 4.101, 1.542], [7.308, 5.387, 10.359], [2.923, 8.088, 6.56], [3.99, 4.159, 3.491], [0.951, 9.579, 4.401], [8.972, 5.561, 2.311], [6.03, 8.389, 5.826], [5.732, 2.421, 4.937], [2.007, 5.088, 6.231], [2.984, 9.441, 9.297], [0.235, 4.225, 3.745]]}}, "run_times": ["r²SCAN response to a field in our DFT code, 4 runs (101 atoms): 27 to 31 s each on one H100."]}